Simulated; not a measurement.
{"formula": "Ba6Pd2Ag", "space_group": "P-31m", "property": "relaxed structure and formation energy", "method": {"name": "r²SCAN", "program": "dft", "known_error": "On alloys and other crystals with few anions or none in our tests, it missed measured formation enthalpies by 0.05 eV per atom and volumes by 1.5% on average. Its competing phases and elements may have used any of our builds. Put on one zero, their energies agreed within 0.13 meV per atom in nine of ten, but about one magnetic run in fifty ended in another state."}, "notes": ["A learned potential took the relaxation's first steps, and DFT finished it. No distortion of lower symmetry was looked for, except any that an order of spins or orbitals brings, so the crystal may be unstable against one.", "The hull is built from a list of measured and predicted phases of these elements, in the same method. Most of those were relaxed by a learned potential and then loosely by DFT, which in a few left the potential's cell as it was.", "In our tests the cohesive energies of 22 transition metals missed by 0.4 eV per atom on average, and a compound carries its elements' errors in proportion.", "The states at the Fermi level are averaged over about 0.1 eV.", "The formation energy is relative to bcc Ba, fcc Pd (ferromagnetic in r²SCAN, unlike the real metal; the moments lower that metal by about 10 meV per Pd atom) and fcc Ag.", "Our list of phases has no other structure of this formula, so none was compared."], "structure": {"cell": {"a": 7.994, "c": 7.666}, "sites": [["Ba", "6k", 0.3435, 0, 0.2341], ["Pd", "2c", "1/3", "2/3", 0], ["Ag", "1b", 0, 0, 0.5]], "relaxed_in": "r²SCAN", "before_relaxation": {"source": "a calculated one from the Alexandria database", "space_group": "P-31m", "cell": {"a": 8.052, "c": 7.68}, "sites": [["Ba", "6k", 0.3429, 0, 0.2348], ["Pd", "2c", "1/3", "2/3", 0], ["Ag", "1b", 0, 0, 0.5]]}}, "values": {"formation_energy_eV_per_atom": -0.349, "energy_above_hull_meV_per_atom": 17, "cohesive_energy_eV_per_atom": 2.94, "band_gap_eV": 0.0, "states_at_fermi_level_per_eV_per_atom": 0.58, "unenhanced_sommerfeld_coefficient_mJ_per_K2_per_mol_of_atoms": 1.36, "density_g_per_cm3": 4.48, "volume_Å3_per_atom": 47.14, "magnetic_order": "none", "dimensions_of_bonding": 3, "is_polar": false, "nearest_neighbours_Å": {"Ba–Pd": 3.18, "Ba–Ag": 3.42}, "neighbours": {"Ba": "2 Pd at 3.18 Å and 1 Ag at 3.42 Å", "Pd": "6 Ba at 3.18 Å [octahedron]", "Ag": "6 Ba at 3.42 Å [octahedron]"}, "lowest_mixture_of_other_formulas": [{"formula": "Ba2Pd", "space_group": "R3m", "share_of_atoms": 0.417, "formation_energy_eV_per_atom": -0.452, "structure_is_from": "OQMD"}, {"formula": "Ba10Pd3", "space_group": "C2", "share_of_atoms": 0.361, "formation_energy_eV_per_atom": -0.328, "structure_is_from": "our own calculations"}, {"formula": "BaAg", "space_group": "Pnma", "share_of_atoms": 0.222, "formation_energy_eV_per_atom": -0.267, "structure_is_from": "the Materials Project"}], "energy_above_that_mixture_meV_per_atom": 17}, "notes_on_the_results": {"notes": ["The relaxed crystal is itself among the listed phases, one from Alexandria.", "No lower state came from starting with parallel spins."]}, "run_times": {"relaxation_and_ground_state": ["The learned potential PET-MAD, first guess at the structure, which DFT may not use (9 atoms): 13 s on 4 vCPUs (AMD EPYC).", "r²SCAN single point, 4 runs (9 atoms): from 11 s (96 k-points, light settings) to 26 s (96 k-points, spin-polarised, light settings) on 4 vCPUs (AMD EPYC), summing to 81 s.", "r²SCAN relaxation, 2 runs (9 atoms): 10 s (5×5×5 k-mesh, 4 steps) and 14 s (7×7×7 k-mesh, 2 steps) on 16 vCPUs (AMD EPYC).", "r²SCAN single point with band energies (9 atoms, 5×5×5 k-mesh, bands at 106 k-points): 14 s on 16 vCPUs (AMD EPYC).", "Together these used 16 vCPU-minutes."]}}